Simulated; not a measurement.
{"formula": "Ti3Pt4Bi2Sb2", "space_group": "I-42m", "property": "surface energy and band edges", "of": {"face": "(0 0 1)", "terminations": ["TiBi2, with 2 Pt at 1.68 Å beneath it as cut", "2 Pt, with Sb at 1.19 Å beneath it as cut"]}, "method": {"name": "r²SCAN on a slab", "program": "dft"}, "notes": ["The cut breaks 10.2 Pt–Bi (2.79 Å), 5.1 Ti–Bi (3.10 Å), 5.1 Ti–Pt (2.64 Å) and 2.6 Ti–Sb (3.34 Å) bonds per nm², for the two new faces together.", "The slab's two sides differ, so its energy and stress are their means, and any pair of numbers is in the order of the terminations.", "The slab is bare and stoichiometric. A learned potential (PET-OMat) chose its cut.", "The values leave out spin–orbit coupling."], "caution": "Some of these results are doubtful; see the notes after them.", "values": {"mean_surface_energy_J_per_m2": null, "ionisation_energy_eV": null, "electron_affinity_eV": null}, "structure": {"cell": {"a": 6.258, "c": 12.417}, "sites": [["Ti", "2a", 0, 0, 0], ["Ti", "4d", 0, 0.5, 0.25], ["Pt", "8i", 0.2304, 0.2304, 0.1356], ["Bi", "4c", 0, 0.5, 0], ["Sb", "4e", 0, 0, 0.2688]], "relaxed_in": "r²SCAN", "starting_structure": "a calculated one from the Open Quantum Materials Database", "slab": {"atoms": 33, "thickness_A": 18.6, "surface_cell": {"a": 6.26, "b": 6.26, "gamma": 90.0}}}, "ground_state": {"method": "r²SCAN", "program": "dft", "energy_above_hull_meV_per_atom": 16, "magnetic_order": "none"}, "notes_on_the_results": {"notes": ["As cut, the slab has an electric field inside, from a polar cut or from charge that passes between its sides, and it wasn't relaxed. Another termination of this face needn't have one. Such a field tilts a slab's levels, and makes its energy depend on its thickness. So its figures are unreliable, and none is given as a value.", "The remaining notes are on the crystal's structure and ground state.", "Without spin–orbit coupling, a narrow gap in r²SCAN of a compound of Sb, Te, Hg or Tl can be too wide as well as too narrow."], "on_the_method": {"known_error": "None applies, since it gives no value."}}, "run_times": {"this_property": ["The learned potential PET-OMat, first guess at the structure, which DFT may not use (11 atoms): 13 s on 4 vCPUs (AMD EPYC).", "The learned potential PET-OMat, screening and relaxations of candidate slabs, 3 runs (at most 128 atoms): from 35 s (1 face) to 4.8 min (12 faces) on 16 vCPUs, summing to 6.7 min.", "r²SCAN single point, 32 runs: from 24 s (22 atoms, 12 k-points, cell with vacuum) to 10 min (66 atoms, 45 k-points, cell with vacuum) on 16 vCPUs (Intel Xeon), summing to 67 min.", "r²SCAN single point, 5 runs: from 26 s (11 atoms, 128 k-points) to 98 s (22 atoms, 105 k-points) on 4 vCPUs (Intel Xeon), summing to 4.7 min.", "r²SCAN relaxation in a fixed cell, 16 runs (cell with vacuum): from 44 s (22 atoms, 12 k-points, 6 steps) to 6.5 min (66 atoms, 18 k-points, 4 steps) on 16 vCPUs (Intel Xeon), summing to 39 min.", "HSE06 single point with band energies (11 atoms, 75 k-points, bands at 6 k-points): 65 s on 16 vCPUs (Intel Xeon).", "r²SCAN single point with band energies (11 atoms, 75 k-points, bands at 1 k-point): 15 s on 4 vCPUs (Intel Xeon).", "r²SCAN single point with band energies, 3 runs (66 atoms, cell with vacuum): from 4.7 min (15 k-points, bands at 14 k-points) to 10 min (45 k-points, bands at 17 k-points) on 16 vCPUs (Intel Xeon), summing to 20 min.", "HSE06 single point, 6 runs (cell with vacuum): from 3.5 min (22 atoms, 12 k-points) to 12 min (44 atoms, 8 k-points) on 16 vCPUs (Intel Xeon), summing to 51 min.", "Together these used 50 vCPU-hours.", "These runs were for 7 cuts of its faces together."]}}